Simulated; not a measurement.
{"formula": "YNiPt", "space_group": "P-62m", "property": "optical response and colour of a metal", "method": {"name": "r²SCAN", "program": "dft", "known_error": "In our tests on 21 metals, its reflectance near 633 nm missed the measured one by 4 percentage points in the median, but by 19 to 28 in copper, TiN and AuAl₂, and in an earlier test by 38 in VN."}, "notes": ["The spectrum is that of independent particles, without local fields or spin–orbit coupling. The free electrons' damping isn't calculated, but taken as 0.1 eV. The transitions between bands are smeared by 0.1 eV, and their lifetimes, which would smooth peaks and dips, are left out.", "A reflectance is a flat surface's at normal incidence, and the colour is that of its mirror reflection in daylight. They and ε are means over polarisations. The film is free-standing and has that mean ε, and the sunlight is AM1.5G. The sphere is far smaller than the wavelength, and a value for a range is a mean over photon energy.", "The lowest plasmon is taken as the first energy at which ε₁ rises through zero with an ε₂ under 2, or under 5 if that zero is sharp. The strongest peak of energy loss can lie far higher. Over 8 eV ε₁ often grazes zero, so the plasmon can be many eV wide, and another zero could have counted. Its energy hasn't been tested against measurement."], "structure": {"cell": {"a": 6.829, "c": 3.886}, "sites": [["Y", "3f", 0.3973, 0, 0], ["Ni", "1a", 0, 0, 0], ["Ni", "2d", "1/3", "2/3", 0.5], ["Pt", "3g", 0.7543, 0, 0.5]], "relaxed_in": "r²SCAN", "starting_structure": "a calculated one from the Open Quantum Materials Database"}, "values": {"unscreened_plasma_energy_of_free_electrons_eV": 2.99, "least_unscreened_plasma_energy_over_polarisations_eV": 2.45, "polarisation_of_plasmon_and_onset": "along c", "lowest_plasmon_eV": 11.86, "interband_onset_eV": null, "reflectance_percent": {"450 nm": 57, "550 nm": 56, "633 nm": 56, "650 nm": 57}, "permittivity_at_633_nm": {"ε1": -1.2, "ε2": 22}, "interband_ε2": {"0.5 eV": 71, "0.75 eV": 55, "1 eV": 34, "1.25 eV": 31, "1.5 eV": 30, "2 eV": 22, "3 eV": 13, "5 eV": 7.4}, "plasmonic_quality_−ε1/ε2_at_633_nm": 0.05, "colour_CIELAB": {"L*": 80, "a*": -1, "b*": 0, "C*": 1}, "sunlight_absorbed_by_an_opaque_piece_percent": 40, "daylight_through_a_10_nm_film_percent": 21, "width_of_hyperbolic_range_eV": 0.0, "absorption_of_a_small_sphere_in_water_um2_per_um3": {"400 to 700 nm": 15, "700 to 1350 nm": 4.7}, "mean_interband_ε2_from_800_to_2500_nm": 43}, "ground_state": {"method": "r²SCAN", "program": "dft", "energy_above_hull_meV_per_atom": 103, "magnetic_order": "none"}, "notes_on_the_results": {"notes": ["The free electrons' plasma energy is 2.99 eV (2.5 across c and 3.9 along c). The plasmon is given for light polarised along c, where the crystal conducts best. That polarisation's ε₁ first rises through zero at 1.19 eV, but with an ε₂ of 30 that is too damped to count as a plasmon. The lowest zero that is sharp, or has little loss, is the plasmon at 11.86 eV.", "For light polarised along c, the ε₂ of the transitions between bands is already over 1 at 0.3 eV, the lowest energy that is looked at, so no onset is given. A clear window, in which it stays under 1 just above the plasmon, is looked for only where the plasmon lies under 5 eV.", "The absorption of a small sphere of it in water has no strong, clear peak between 0.5 and 5 eV, but rises to 64 μm² per μm³ by 5 eV. The sphere's plasmon needs ε₁ near −3.5 and a small ε₂.", "From 4.35 eV to 5.19 eV, ε₁ is negative for one polarisation and positive for another, and that is the widest of several such stretches. But to count as hyperbolic it has to be larger in size than ε₂ in both, and no such range is 0.05 eV wide. Within that stretch it comes nearest at 5.04 eV, where ε is −1.7 + 7.4i across c and 0.75 + 7.7i along c."]}, "run_times": {"this_property": ["r²SCAN single point with independent-particle optics (9 atoms, 539 k-points, 164 bands, k·p interpolation between the k-points): 2.8 min on 4 vCPUs (Intel Xeon)."]}}